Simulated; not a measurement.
{"formula": "Ca2Au4InGa3", "space_group": "P-4m2", "property": "relaxed structure and formation energy", "method": {"name": "r²SCAN", "program": "our DFT code", "known_error": "On alloys and other crystals with few anions or none in our tests, it missed measured formation enthalpies by 0.05 eV per atom and volumes by 1.5% on average. Its competing phases and elements may have used any of our builds. Put on one zero, their energies agreed within 0.13 meV per atom in nine of ten, but about one magnetic run in fifty ended in another state."}, "notes": ["A learned potential took the relaxation's first steps, and DFT finished it. No distortion of lower symmetry was looked for, except any that an order of spins or orbitals brings, so the crystal may be unstable against one.", "The values with spin–orbit coupling rest on a further run, with no atom moved. All the others leave it out. In our tests on six compounds, our DFT code and VASP differed by 0.01 eV per atom on average in the coupling's effect on the formation energy.", "The hull is built from a list of measured and predicted phases of these elements, in the same method. Most of those were relaxed by a learned potential and then loosely by DFT, which in a few left the potential's cell as it was.", "In our tests the cohesive energies of 22 transition metals missed by 0.4 eV per atom on average, and a compound carries its elements' errors in proportion.", "The states at the Fermi level are averaged over about 0.1 eV.", "A label such as Au1 counts that element's sites, in the structure's order.", "The formation energy is relative to fcc Ca, fcc Au, tetragonal In and α-Ga.", "Our list of phases has no other structure of this formula, so none was compared."], "structure": {"cell": {"a": 4.383, "c": 10.978}, "sites": [["Ca", "2g", 0, 0.5, 0.2401], ["Au", "1a", 0, 0, 0], ["Au", "1b", 0.5, 0.5, 0], ["Au", "2g", 0, 0.5, 0.6481], ["In", "1c", 0.5, 0.5, 0.5], ["Ga", "1d", 0, 0, 0.5], ["Ga", "2g", 0, 0.5, 0.8747]], "relaxed_in": "r²SCAN", "before_relaxation": {"source": "a calculated one from the Alexandria database", "space_group": "P-4m2", "cell": {"a": 4.453, "c": 11.049}, "sites": [["Ca", "2g", 0, 0.5, 0.2394], ["Au", "1a", 0, 0, 0], ["Au", "1b", 0.5, 0.5, 0], ["Au", "2g", 0, 0.5, 0.6489], ["In", "1c", 0.5, 0.5, 0.5], ["Ga", "1d", 0, 0, 0.5], ["Ga", "2g", 0, 0.5, 0.8762]]}}, "values": {"formation_energy_eV_per_atom": -0.596, "energy_above_hull_meV_per_atom": 8, "cohesive_energy_eV_per_atom": 3.47, "band_gap_eV": 0.0, "states_at_fermi_level_per_eV_per_atom": 0.4, "unenhanced_sommerfeld_coefficient_mJ_per_K2_per_mol_of_atoms": 0.93, "density_g_per_cm3": 9.39, "volume_Å3_per_atom": 21.09, "magnetic_order": "none", "formation_energy_with_spin_orbit_eV_per_atom": -0.613, "band_gap_with_spin_orbit_eV": 0.0, "states_at_fermi_level_with_spin_orbit_per_eV_per_atom": 0.4, "dimensions_of_bonding": 3, "is_polar": false, "nearest_neighbours_Å": {"Au–Ga": 2.49, "Au–In": 2.73, "Ca–Au": 3.33}, "neighbours": {"Ca": "8 Au (4 at 3.33 and 4 at 3.43 Å), 6 Ga (4 at 3.35 and 2 at 3.60 Å) and 2 In at 3.60 Å", "Au1 and Au2": "4 Ga at 2.59 Å, 4 Au at 3.10 Å and 4 Ca at 3.43 Å [distorted cuboctahedron]", "Au3": "3 Ga (1 at 2.49 and 2 at 2.73 Å), 2 In at 2.73 Å and 4 Ca at 3.33 Å", "In": "4 Au at 2.73 Å, 4 Ga at 3.10 Å and 4 Ca at 3.60 Å [distorted cuboctahedron]", "Ga1": "4 Au at 2.73 Å, 4 In at 3.10 Å and 4 Ca at 3.60 Å [distorted cuboctahedron]", "Ga2": "5 Au (1 at 2.49 and 4 at 2.59 Å) and 4 Ca at 3.35 Å"}, "lowest_mixture_of_other_formulas": [{"formula": "CaAu2Ga2", "space_group": "P4/nmm", "share_of_atoms": 0.75, "formation_energy_eV_per_atom": -0.605, "structure_is_by_analogy": true}, {"formula": "Ca2Au3In4", "space_group": "Pnma", "share_of_atoms": 0.156, "formation_energy_eV_per_atom": -0.626, "structure_is_from": "the Materials Project"}, {"formula": "Ca4Au10In3", "space_group": "Cmce", "share_of_atoms": 0.065, "formation_energy_eV_per_atom": -0.668, "structure_is_from": "the Materials Project"}, {"formula": "AuIn2", "space_group": "Fm-3m", "share_of_atoms": 0.029, "formation_energy_eV_per_atom": -0.312, "structure_is_from": "the Materials Project"}], "energy_above_that_mixture_meV_per_atom": 8}, "notes_on_the_results": {"notes": ["No lower state came from starting with parallel spins."]}, "run_times": {"relaxation_and_ground_state": ["The learned potential PET-MAD, first guess at the structure, which DFT may not use (10 atoms): 17 s on 4 vCPUs (AMD EPYC).", "Our DFT code, r²SCAN single point, 5 runs (10 atoms): from 15 s (144 k-points, light settings) to 30 s (384 k-points) on 4 vCPUs (AMD EPYC), summing to 1.8 min.", "Our DFT code, r²SCAN relaxation, 2 runs (10 atoms): 14 s (196 k-points, 6 steps) and 17 s (384 k-points, 5 steps) on 16 vCPUs (AMD EPYC).", "Our DFT code, r²SCAN single point with band energies (10 atoms, 256 k-points, bands at 121 k-points): 15 s on 16 vCPUs (AMD EPYC).", "Our DFT code, r²SCAN single point with density of states (10 atoms, 147 k-points, 1,176-point k-mesh for the density of states): 16 s on 16 vCPUs (AMD EPYC).", "Our DFT code, r²SCAN+SOC single point with density of states (10 atoms, 147 k-points, 1,176-point k-mesh for the density of states): 54 s on 16 vCPUs (AMD EPYC).", "Together these used 39 vCPU-minutes."]}}